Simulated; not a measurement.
{"formula": "MoCl3", "space_group": "P-31c", "property": "one free layer's structure and bands, and the energy to peel it off the crystal", "method": {"name": "r²SCAN+U+rVV10 (U = 2.7 eV on Mo), with HSE06 for the gap that is marked so", "program": "dft", "known_error": "Layers with moments or a Hubbard U are all but untested against measurement, and in our tests of r²SCAN+rVV10 on others its exfoliation energies lay within the wide scatter of measurements for three crystals and 35% under the one measurement for a fourth, the gaps of 11 monolayers were on average a fifth narrower than tunnelling spectra give on a substrate (which itself narrows them), and the ionisation energies of three dichalcogenides were within 0.15 eV of the usual values on a substrate, so that with the narrow gaps their affinities came out 0.4 to 0.6 eV too large, while wide-gap BN's ionisation energy was 1.5 eV too small. Those tests were all without HSE06."}, "notes": ["The layer's gap and levels depend on the Hubbard U, and on the program: in our tests on three such layers, two programs' gaps differed by 0.03 to 0.5 eV.", "The layer's values leave out spin–orbit coupling.", "The free layer keeps the order of spins that it has within the crystal, and no other was tried.", "The shortest contact between the crystal's layers is Cl–Cl.", "The layer was relaxed with about 14 Å of vacuum between its images, keeping its symmetry, and wasn't tested for distortions or unstable vibrations. Its cell is converged to about 0.3% by its stress, with any steps made between relaxations in fixed cells.", "The space group and the ground state are the bulk crystal's, as are the sizes of the errors in the later notes, though their warnings about the method hold for the layer too.", "The remaining notes are on the crystal's structure and ground state.", "r²SCAN+U+rVV10 can choose the wrong magnetic order, or give one to a crystal that really has none."], "caution": "Some of these results are doubtful; see the notes after them.", "values": {"exfoliation_energy_meV_per_Å2": 12.9, "exfoliation_energy_meV_per_atom": 53, "layer_band_gap_eV": 3.94, "layer_gap_is_direct": null, "layer_least_direct_gap_eV": 3.96, "layer_least_direct_gap_at": "a point 0.6 of the way from Γ to K", "layer_band_gap_hse06_eV": 3.73, "layer_ionisation_energy_eV": 7.55, "layer_electron_affinity_eV": 3.61, "layer_magnetic_order": "antiferromagnetic", "layer_thickness_between_outermost_nuclei_Å": 2.83, "layer_strain_when_freed_percent": 0.2, "layer_spacing_in_the_crystal_Å": 5.84, "shortest_contact_between_layers_Å": 3.64}, "structure": {"free_layer": {"layer_group_in_its_standard_setting": "p-31m", "cell": {"a": 6.204, "b": 6.204, "gamma": 120.0}, "columns": ["element", "x", "y", "height_Å", "moment_within_its_sphere_μB"], "atoms": [["Mo", 0.3333, 0.6667, 0.0, -2.13], ["Mo", 0.6667, 0.3333, 0.0, 2.13], ["Cl", 0.0, 0.346, -1.415, 0.0], ["Cl", 0.346, 0.0, -1.415, 0.0], ["Cl", 0.654, 0.654, -1.415, 0.0], ["Cl", 0.0, 0.654, 1.415, 0.0], ["Cl", 0.346, 0.346, 1.415, 0.0], ["Cl", 0.654, 0.0, 1.415, 0.0]], "relaxed_in": "r²SCAN+U+rVV10 (U = 2.7 eV on Mo)"}, "bulk_crystal": {"cell": {"a": 6.193, "c": 11.684}, "sites": [["Mo", "2a", 0, 0, 0.25], ["Mo", "2c", "1/3", "2/3", 0.25], ["Cl", "12i", 0.0106, 0.3335, 0.1293]], "relaxed_in": "r²SCAN+U+rVV10 (U = 2.7 eV on Mo)", "starting_structure": "a measured one from the Crystallography Open Database"}}, "ground_state": {"method": "r²SCAN+U+rVV10", "program": "dft", "energy_above_hull_meV_per_atom": 0, "magnetic_order": "antiferromagnetic"}, "notes_on_the_results": {"notes": ["The layer's gap comes out indirect, with its valence top at M and its conduction bottom at a point 0.6 of the way from Γ to K, but by under 0.1 eV, too little for the method to settle.", "In HSE06, by the DFT code, at the same positions and without spin–orbit coupling, the layer's gap is 3.73 eV. The crystal's gap in HSE06 is 3.62 eV.", "The remaining notes are on the crystal's structure and ground state.", "The crystal's relaxation began in space group C2/c with 16 atoms in the primitive cell, and ended within 0.03 Å of the higher symmetry of space group P-31c.", "The gap in r²SCAN+U+rVV10 may be too narrow, but a U on Mo or W can also open a gap in a crystal that is really a metal."]}, "run_times": {"this_property": ["r²SCAN+U+rVV10 single point, 5 runs (16 atoms, 48 k-points, spin-polarised): 14 to 24 s each on 16 vCPUs (AMD EPYC), summing to 97 s.", "r²SCAN+U+rVV10 single point, 2 runs (8 atoms, 16 k-points, spin-polarised, cell with vacuum): 18 to 25 s each on 4 vCPUs (AMD EPYC).", "r²SCAN+U+rVV10 relaxation in a fixed cell, 3 runs (8 atoms, 16 k-points, spin-polarised, cell with vacuum): from 20 s to 27 s (both of those: 4 steps) on 4 vCPUs (AMD EPYC), summing to 69 s.", "r²SCAN+U+rVV10 single point with band energies, 3 runs (8 atoms, 16 k-points, spin-polarised, cell with vacuum): from 13 s (bands at 18 k-points) to 24 s (bands at 36 k-points) on 16 vCPUs (AMD EPYC), summing to 53 s.", "HSE06 single point with band energies, 2 runs (spin-polarised): 53 s (8 atoms, 12 k-points, bands at 3 k-points, cell with vacuum) and 90 s (16 atoms, 18 k-points, bands at 7 k-points) on 16 vCPUs (AMD EPYC).", "PBEsol+U single point, 2 runs (spin-polarised): 8 s (8 atoms, 9 k-points, cell with vacuum) and 18 s (16 atoms, 12 k-points) on 4 vCPUs (AMD EPYC).", "HSE06 single point, 2 runs (spin-polarised): 79 s (8 atoms, 12 k-points, cell with vacuum) and 1.9 min (16 atoms, 18 k-points) on 16 vCPUs (AMD EPYC).", "Together these used 2.3 vCPU-hours."]}}